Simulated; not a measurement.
{"material": "amorphous SiO₂/largely crystalline HfO₂ with an oxide layer of 75% Li and 25% Ga", "family": "dipole layers between amorphous silica and largely crystalline hafnia", "design": {"dopant": "Li", "codopant": "Ga", "share": 25}, "added_cations_1e14_per_cm2": {"Ga": 1.81, "Li": 5.44}, "method": "Learned potentials made this structure. NEP89 quenched the two films, and PET-MAD relaxed them, and then, with every mass set to 25 u, melted the middle of the stack at 5000 K, held it at 3200 K for 4.5 ps, cooled it to 1400 K in 9 ps and then to 100 K, and relaxed it. r²SCAN at 500 eV (PAW, Γ point, dipole correction) then relaxed it for up to 12 steps, towards 0.12 eV/Å. Atoms tagged 0 stayed where the potentials put them, and those tagged 2 moved as one body. The undoped stacks' and crystalline oxides' values were calculated beforehand in the DFT code, with the same PAW files. A threshold shift is the vacuum step of a blank, which is the same stack with a layer of HfO₂, less this stack's.", "check_against_measurements": "This method missed its check: for six elements, differences between mean shifts were 0.32 V off, where 0.25 was allowed and predicting no change gives 0.44. That supports a large change's direction, and not its size. The other quantities are unchecked. No measured shift was compared for Ga. No measured shift was compared for Li.", "limits": "There is no silicon channel, gate metal or fixed charge, and the layer was put at the interface by hand. The potentials have no explicit long-range electrostatics. PET-MAD's energies favour large dipoles more than r²SCAN's do, so it probably exaggerates differences between layers. The slab's free faces can set its gap. The melt's height is fixed by an assumed volume for each oxide, which the added thickness mostly repeats.", "note": "This is one small glass. Its step scatters from glass to glass by 0.6 to 1.2 V, depending on the layer, so only the mean of many is a prediction. A state's shares are as the DFT code divides it among the atoms, and another division would give other shares.", "zero_of_the_shifts": "The blank only adds HfO₂ to HfO₂, which should shift nothing, yet its vacuum step lies 0.26 ± 0.05 V from that of the stack with no layer, for an unknown cause. So the zero of these shifts is unsure by about that much, and those from the blank were mostly more negative than the measured ones.", "threshold_shift_of_all_cells_V": {"mean": -0.715, "standard_error": 0.075, "cells": 126, "mean_from_the_stack_with_no_layer": -0.449}, "r2SCAN": {"vacuum_step_hafnia_less_silica_eV": -1.836, "slab_gap_eV": 4.258, "highest_filled_state_shares": {"O": 0.94, "Si": 0.04, "Hf": 0.01, "Li": 0.02, "Ga": 0.0}, "lowest_empty_state_shares": {"O": 0.39, "Si": 0.0, "Hf": 0.61, "Li": 0.0, "Ga": 0.0}, "threshold_shift_V": -0.167, "largest_force_left_eV_per_angstrom": 0.118, "dopants": {"Ga": {"effective_coordination_number": 3.97, "oxygen_bond_angstrom": 1.838, "share_of_its_oxygens_on_Si": 0.88, "share_of_its_oxygens_on_Hf": 0.12}, "Li": {"effective_coordination_number": 3.25, "oxygen_bond_angstrom": 1.995, "share_of_its_oxygens_on_Si": 0.68, "share_of_its_oxygens_on_Hf": 0.58}}, "Si_O_Si_bridges": 40, "oxygens_on_one_Si": 17, "O_O_bonds": 0}, "structure_from_the_learned_potentials": {"cell_angstrom": [10.5, 10.5, 29.0], "elements": "O O Si O Si Si Si O O O O Si O O O O O O O Si O Si O Si O Si Si O O Si O Si O O O O O Si O O Si O Si Si O O Si O O O O Si Si O O O Si O Si O O O O O O O O Si O Si Si O Hf O O Hf O Hf O O Hf O Hf O O O O O Hf Hf O O Hf O O O O Hf O O Hf O O O O O O O Hf Hf O O O O Hf O Hf O Hf Hf O O Hf Hf Hf O O Hf O O Hf O Hf O O O O Hf O Hf O O O O Li O O Ga O Li O O Li Li Li O Ga Li", "tags": "01110001101101101001010101101101101111000100010111111011000110001001110122111111122221211221121121211211112212212122222112221121222221112211212111111111111111", "positions_angstrom": [[1.367, 3.552, 9.524], [1.033, 4.293, 12.081], [6.778, 5.033, 10.072], [6.004, 6.144, 10.902], [2.68, 0.043, 7.728], [1.785, 3.06, 8.027], [7.221, 2.867, 6.412], [5.89, 0.215, 13.824], [6.928, 9.227, 11.951], [1.906, 1.447, 7.96], [5.61, 2.58, 12.677], [6.257, 9.207, 13.409], [5.672, 4.278, 9.115], [10.11, 2.739, 15.199], [5.046, 8.149, 13.611], [3.459, 10.0, 9.074], [2.94, 2.794, 11.606], [0.466, 3.497, 7.102], [2.461, 7.602, 9.054], [0.616, 1.428, 14.987], [6.526, 1.433, 6.011], [0.92, 8.05, 13.677], [8.234, 2.994, 7.764], [7.714, 10.268, 10.966], [9.153, 5.465, 7.034], [5.18, 6.532, 14.024], [9.051, 3.741, 14.567], [6.089, 9.77, 7.245], [7.415, 1.304, 11.363], [4.836, 1.432, 13.602], [8.081, 5.749, 9.353], [0.387, 9.968, 11.246], [9.273, 10.124, 11.469], [5.876, 3.805, 6.625], [8.108, 10.086, 16.385], [0.9, 9.212, 12.574], [6.735, 6.127, 13.842], [2.119, 4.023, 10.881], [10.291, 7.312, 8.348], [7.688, 7.738, 7.823], [4.943, 3.433, 7.936], [7.398, 8.698, 14.477], [8.811, 6.591, 8.155], [9.366, 3.856, 6.882], [3.839, 0.305, 6.581], [3.806, 8.112, 11.161], [5.399, 0.698, 6.977], [1.269, 0.821, 11.278], [9.759, 5.055, 13.777], [4.557, 6.368, 15.504], [2.159, 8.109, 14.729], [0.872, 5.247, 13.359], [7.149, 2.713, 12.145], [5.242, 8.067, 9.035], [7.37, 3.901, 11.101], [3.084, 5.212, 10.527], [3.756, 8.474, 9.606], [8.5, 3.417, 5.493], [6.584, 8.789, 8.412], [3.624, 0.658, 12.778], [1.03, 6.726, 12.754], [1.533, 9.385, 7.432], [3.312, 3.668, 7.725], [7.314, 9.8, 9.461], [4.276, 2.26, 14.816], [0.505, 9.265, 9.825], [5.182, 1.82, 8.168], [6.992, 8.908, 16.283], [8.084, 2.994, 13.488], [2.29, 1.496, 12.35], [1.046, 8.33, 8.611], [9.965, 7.902, 14.444], [8.392, 9.591, 21.973], [4.894, 0.526, 23.5], [4.804, 6.782, 19.128], [1.365, 0.187, 18.057], [1.377, 6.753, 19.647], [8.365, 6.645, 14.768], [10.152, 6.532, 17.719], [6.425, 1.185, 18.261], [10.121, 2.657, 19.393], [10.139, 5.459, 21.691], [1.388, 4.34, 21.977], [3.142, 0.203, 21.688], [3.14, 5.45, 21.682], [8.195, 6.768, 19.286], [10.142, 0.208, 21.68], [7.57, 7.302, 16.466], [1.276, 5.309, 18.194], [6.642, 6.926, 23.073], [1.39, 0.525, 23.501], [2.519, 6.717, 17.39], [4.901, 10.304, 17.946], [1.387, 2.967, 23.451], [4.226, 5.689, 13.045], [1.351, 4.092, 19.872], [4.887, 2.968, 23.455], [8.496, 5.236, 17.925], [3.14, 2.924, 21.495], [3.04, 9.353, 17.767], [6.725, 2.929, 19.341], [8.389, 5.779, 23.507], [8.4, 4.749, 15.722], [1.419, 1.578, 19.515], [10.303, 9.283, 17.825], [3.66, 1.374, 18.147], [10.14, 8.182, 21.494], [6.641, 8.18, 21.49], [6.475, 7.741, 19.519], [10.142, 6.929, 23.079], [4.891, 5.777, 23.496], [4.836, 9.345, 19.778], [10.142, 2.932, 21.493], [10.147, 4.01, 17.87], [3.142, 6.924, 23.07], [3.141, 8.176, 21.486], [10.142, 1.675, 23.075], [6.643, 0.207, 21.683], [6.642, 1.673, 23.078], [3.058, 2.871, 19.341], [8.521, 9.309, 19.868], [8.392, 0.525, 23.501], [1.391, 9.59, 21.972], [3.141, 1.673, 23.079], [10.144, 7.941, 19.3], [4.874, 3.714, 19.828], [8.39, 8.22, 23.447], [3.032, 7.918, 19.226], [4.89, 8.218, 23.444], [8.393, 2.967, 23.449], [4.89, 4.335, 21.976], [6.642, 5.455, 21.685], [8.391, 4.342, 21.978], [1.76, 5.152, 14.721], [10.009, 1.229, 17.93], [8.451, 4.149, 19.788], [1.393, 8.219, 23.445], [4.892, 9.589, 21.972], [2.856, 4.034, 17.739], [8.358, 0.14, 18.342], [1.393, 5.778, 23.502], [1.623, 1.218, 16.265], [6.636, 2.928, 21.498], [8.363, 1.662, 19.739], [9.13, 9.773, 13.675], [1.499, 1.91, 13.689], [5.401, 9.398, 16.125], [4.251, 6.333, 11.3], [6.723, 9.04, 18.043], [4.825, 5.134, 17.978], [6.692, 4.33, 17.918], [10.315, 0.107, 14.704], [3.841, 9.102, 14.943], [4.136, 3.83, 13.453], [3.194, 2.42, 16.309], [1.406, 9.303, 19.804], [2.725, 6.518, 15.579], [9.861, 9.367, 15.966]]}, "structure_after_r2SCAN": {"cell_angstrom": [10.5, 10.5, 29.0], "elements": "O O Si O Si Si Si O O O O Si O O O O O O O Si O Si O Si O Si Si O O Si O Si O O O O O Si O O Si O Si Si O O Si O O O O Si Si O O O Si O Si O O O O O O O O Si O Si Si O Hf O O Hf O Hf O O Hf O Hf O O O O O Hf Hf O O Hf O O O O Hf O O Hf O O O O O O O Hf Hf O O O O Hf O Hf O Hf Hf O O Hf Hf Hf O O Hf O O Hf O Hf O O O O Hf O Hf O O O O Li O O Ga O Li O O Li Li Li O Ga Li", "tags": "01110001101101101001010101101101101111000100010111111011000110001001110122111111122221211221121121211211112212212122222112221121222221112211212111111111111111", "positions_angstrom": [[1.367, 3.552, 9.524], [0.936, 4.297, 12.036], [6.773, 5.035, 10.072], [5.991, 6.138, 10.91], [2.68, 0.043, 7.728], [1.785, 3.06, 8.027], [7.221, 2.867, 6.412], [5.776, 0.206, 13.813], [6.83, 9.244, 11.941], [1.906, 1.447, 7.96], [5.533, 2.547, 12.607], [6.126, 9.199, 13.384], [5.672, 4.278, 9.115], [10.021, 2.728, 15.169], [4.914, 8.137, 13.573], [3.459, 10.0, 9.074], [2.863, 2.807, 11.648], [0.466, 3.497, 7.102], [2.461, 7.602, 9.054], [0.464, 1.376, 14.948], [6.526, 1.433, 6.011], [0.789, 8.035, 13.649], [8.234, 2.994, 7.764], [7.668, 10.253, 10.971], [9.153, 5.465, 7.034], [5.038, 6.527, 14.01], [8.945, 3.708, 14.536], [6.089, 9.77, 7.245], [7.399, 1.295, 11.345], [4.739, 1.428, 13.55], [8.081, 5.749, 9.353], [0.335, 9.959, 11.243], [9.215, 10.047, 11.471], [5.876, 3.805, 6.625], [7.906, 10.023, 16.36], [0.873, 9.215, 12.567], [6.587, 6.096, 13.831], [2.076, 4.034, 10.889], [10.291, 7.312, 8.348], [7.688, 7.738, 7.823], [4.943, 3.433, 7.936], [7.251, 8.652, 14.445], [8.811, 6.591, 8.155], [9.366, 3.856, 6.882], [3.839, 0.305, 6.581], [3.8, 8.111, 11.156], [5.399, 0.698, 6.977], [1.168, 0.843, 11.262], [9.635, 5.027, 13.738], [4.404, 6.37, 15.484], [1.994, 8.078, 14.74], [0.747, 5.234, 13.317], [7.082, 2.695, 12.115], [5.242, 8.067, 9.035], [7.354, 3.894, 11.095], [3.05, 5.209, 10.522], [3.756, 8.474, 9.606], [8.5, 3.417, 5.493], [6.584, 8.789, 8.412], [3.527, 0.637, 12.739], [0.902, 6.716, 12.723], [1.533, 9.385, 7.432], [3.312, 3.668, 7.725], [7.314, 9.8, 9.461], [4.162, 2.286, 14.74], [0.505, 9.265, 9.825], [5.182, 1.82, 8.168], [6.814, 8.826, 16.228], [7.982, 2.952, 13.475], [2.194, 1.492, 12.342], [1.046, 8.33, 8.611], [9.807, 7.898, 14.361], [8.188, 9.373, 21.919], [4.69, 0.308, 23.446], [4.616, 6.613, 19.058], [1.169, 0.017, 18.006], [1.175, 6.571, 19.597], [8.228, 6.605, 14.717], [9.96, 6.368, 17.658], [6.211, 1.02, 18.252], [9.929, 2.483, 19.338], [9.935, 5.241, 21.637], [1.183, 4.122, 21.923], [2.938, -0.015, 21.634], [2.936, 5.232, 21.628], [7.98, 6.594, 19.211], [9.938, -0.01, 21.626], [7.411, 7.23, 16.406], [1.079, 5.14, 18.136], [6.438, 6.708, 23.019], [1.186, 0.307, 23.447], [2.331, 6.569, 17.361], [4.698, 10.143, 17.906], [1.183, 2.749, 23.397], [4.102, 5.678, 13.023], [1.151, 3.912, 19.812], [4.682, 2.75, 23.401], [8.302, 5.062, 17.872], [2.935, 2.706, 21.441], [2.852, 9.19, 17.722], [6.524, 2.764, 19.285], [8.185, 5.56, 23.453], [8.264, 4.696, 15.68], [1.23, 1.405, 19.457], [10.117, 9.109, 17.755], [3.472, 1.218, 18.095], [9.936, 7.963, 21.44], [6.436, 7.962, 21.436], [6.275, 7.581, 19.453], [9.937, 6.711, 23.025], [4.687, 5.559, 23.442], [4.644, 9.16, 19.735], [9.938, 2.714, 21.439], [9.948, 3.842, 17.824], [2.938, 6.705, 23.016], [2.937, 7.958, 21.432], [9.938, 1.457, 23.021], [6.438, -0.011, 21.629], [6.438, 1.455, 23.024], [2.863, 2.703, 19.277], [8.311, 9.114, 19.814], [8.188, 0.307, 23.447], [1.187, 9.372, 21.918], [2.937, 1.455, 23.025], [9.944, 7.768, 19.225], [4.678, 3.546, 19.774], [8.186, 8.002, 23.392], [2.832, 7.738, 19.165], [4.686, 8.0, 23.39], [8.189, 2.749, 23.395], [4.686, 4.117, 21.922], [6.438, 5.236, 21.631], [8.187, 4.124, 21.924], [1.619, 5.122, 14.686], [9.813, 1.054, 17.896], [8.249, 3.972, 19.737], [1.189, 8.001, 23.391], [4.688, 9.371, 21.918], [2.663, 3.875, 17.682], [8.14, -0.014, 18.322], [1.189, 5.56, 23.448], [1.451, 1.091, 16.227], [6.432, 2.71, 21.444], [8.166, 1.497, 19.701], [8.974, 9.71, 13.595], [1.39, 1.859, 13.683], [5.225, 9.325, 16.067], [4.229, 6.324, 11.279], [6.52, 8.898, 17.987], [4.637, 4.956, 17.922], [6.51, 4.141, 17.836], [10.096, 0.106, 14.63], [3.671, 9.067, 14.86], [4.036, 3.826, 13.446], [3.032, 2.309, 16.242], [1.2, 9.119, 19.747], [2.57, 6.479, 15.553], [9.655, 9.356, 15.901]]}, "run_times": ["melt and quench of 2 cells with the learned potential PET-MAD, 64 runs (158 atoms): 2,067 to 6,569 s each on 4 vCPUs (AMD EPYC, Intel Xeon).", "r²SCAN relaxation, 126 runs (158 atoms): 96 to 869 s each on 16 vCPUs (AMD EPYC, Intel Xeon).", "HSE06 single point, 4 runs (158 atoms): 362 to 880 s each on 16 vCPUs (AMD EPYC, Intel Xeon)."]}